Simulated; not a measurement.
{"formula": "Rb2Se3", "space_group": "Cmc2_1", "property": "spontaneous polarisation and its reversal", "method": {"name": "r²SCAN+rVV10, with a search for a non-polar structure from which the Berry phase could be followed, at 0 K", "program": "The DFT code, with our own scripts for that search", "known_error": "In our tests on eight crystals a second program repeated the reference's energy within about 4 meV per atom, but those references all had sound paths to their crystals, and lay less than 200 meV per atom above them."}, "notes": ["The reference was relaxed with its symmetry held, and is given with its own axes, origin and order of sites.", "Of six far references that were found, DFT was given only the two that a learned potential, PET-OMat, chose after relaxing each itself. No value here is the potential's."], "caution": "Some of these results are doubtful; see the notes after them.", "structure": {"cell": {"a": 7.766, "b": 10.853, "c": 7.838}, "sites": [["Rb", "4a", 0, 0.0802, 0], ["Rb", "4a", 0, 0.402, 0.2209], ["Se", "4a", 0, 0.2893, 0.6699], ["Se", "8b", 0.2411, 0.3377, 0.8473]], "relaxed_in": "r²SCAN+rVV10", "starting_structure": "a measured one from the Crystallography Open Database"}, "values": {"spontaneous_polarisation_μC_per_cm2": null, "switching_barrier_upper_bound_meV_per_atom": null, "polar_well_depth_upper_bound_meV_per_atom": null, "ideal_switching_field_upper_bound_MV_per_cm": null, "reference_energy_above_the_crystal_meV_per_atom": 101, "reference_structure": {"space_group": "Cmce", "cell": {"a": 7.532, "b": 10.832, "c": 7.351}, "sites": [["Rb", "8f", 0, 0.1731, 0.3955], ["Se", "4a", 0, 0, 0], ["Se", "8e", 0.25, 0.4281, 0.25]]}}, "ground_state": {"method": "r²SCAN+rVV10", "program": "dft", "energy_above_hull_meV_per_atom": 0, "magnetic_order": "none"}, "notes_on_the_results": {"notes": ["No firm polarisation or barrier is given. The reference is a non-polar structure halfway to the reversed crystal, but it has no gap, or one under 0.15 eV, in r²SCAN+rVV10 (whose gaps are usually too narrow). Followed across the little gap that is left, its path gives a polarisation of 40.4 μC/cm² along +c and a barrier of 101 meV per atom, which are too unsure to be given as values. Each atom is taken straight to a nearby place of its kind in the reversed copy, so routes on which a group turns far, and most on which layers slide, aren't tried.", "With no firm path to it, a reference this high says little of how firmly the crystal is polar, and no depth is given for the polar well.", "The search went on to far references, which take a large shear, or a shift of over 1.2 Å for some atom or 0.56 Å as a root mean square. Their paths' values are printed only for comparison, since a real crystal may well not switch by so long a route.", "A far one, in space group Cmcm, lies 148 meV per atom above the crystal. It gives no firm polarisation, since it has no gap, or one under 0.15 eV, in r²SCAN+rVV10 (whose gaps are usually too narrow). Followed across the little gap that is left, its path gives a polarisation of 16.6 μC/cm² along −c and a barrier of 148 meV per atom, which are too unsure to be given as values.", "A far one, in space group Cmcm, lies 244 meV per atom above the crystal. It gives no polarisation, since it has no gap, or one under 0.15 eV, in r²SCAN+rVV10 (whose gaps are usually too narrow).", "The remaining notes are on the crystal's structure and ground state.", "At its size, the gap in r²SCAN+rVV10 is typically 20 to 40% too narrow, by our tests, and can be under half the real one."]}, "run_times": {"this_property": ["r²SCAN+rVV10 relaxation, 7 runs (10 atoms): from 7 s (48 k-points, 3 steps) to 19 s (60 k-points, 10 steps) on 16 vCPUs (AMD EPYC), summing to 77 s.", "r²SCAN+rVV10 single point (10 atoms, 128 k-points): 17 s on 4 vCPUs (AMD EPYC).", "r²SCAN+rVV10 single point (10 atoms, 300 k-points): 12 s on 16 vCPUs (AMD EPYC).", "r²SCAN+rVV10 single point with band energies, 2 runs (10 atoms): 11 s (60 k-points, bands at 84 k-points) and 14 s (72 k-points, bands at 76 k-points) on 16 vCPUs (AMD EPYC).", "r²SCAN+rVV10 single point with band energies, 2 runs (10 atoms, bands at 4 k-points): 12 s (72 k-points) and 14 s (60 k-points) on 4 vCPUs (AMD EPYC).", "r²SCAN+rVV10 single point with Berry-phase polarisation, 19 runs (10 atoms, 180 k-points): 62 s to 2.0 min each on 4 vCPUs (AMD EPYC), summing to 30 min.", "The learned potential PET-OMat, screening of polarisation-switching paths (10 atoms, 6 paths): 38 s on 4 vCPUs (Intel Xeon).", "Together these used 2.6 vCPU-hours."]}}